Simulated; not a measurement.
{"material": "F-43m NiMnSb(111) on Cmcm ZrTe₅(010)", "family": "joints between two conductors", "design": {"substrate": "ZrTe5", "film": "NiMnSb", "fit": 1}, "method": "One abrupt interface between two stoichiometric slabs in vacuum, at 0 K, with the film strained to the substrate. Indices are on the axes of each space group's standard setting. Each crystal was relaxed beforehand in r²SCAN+rVV10 in VASP. The learned potential PET-MAD ranked its faces and endings, and with D3 chose the arrangement, and but for magnetic metals and some other magnets set the film's thinning and inner displacements and each slab's far face, which DFT holds as they are. r²SCAN+rVV10 in our DFT code (PAW, 480 eV, dipole correction) relaxed up to 6 Å on each side of the interface, and the same atoms of each slab alone, for up to three pairs of endings. The values are those of the pair with the highest work of separation less the cost of its two cuts, which is the potential's less what the bare slabs gain in DFT.", "check_against_measurements": {"summary": "The works were compared with published values for 30 pairs. The 6 pairs of solid elements, whose values rest on estimated surface energies, were 0.27 J/m² off (root mean square), but the 24 of a metal on a carbide, nitride or boride, mostly measured as liquid drops and then raised by 28% (the median by which the solid metals' calculated surface energies exceed their liquids' measured surface tensions), were 1.3 J/m² too high on average, and their differences hardly beat predicting none (1.15 against 1.26 J/m²). The work functions of 41 faces, nearly all of elements, were 0.31 eV off, and 0.11 eV too low on average. Works between other compounds, and the distance, are unchecked. About a fifth of the library was added after this comparison: most of its magnets, ordered alloys and semimetals, every crystal of over 24 atoms, and those with Pr, Nd or a noble gas.", "properties": {"work of separation": {"bar": "missed, with an error in a change of 1.18 J/m², against a bar of 0.45 and 1.44 for predicting no change", "least_change_taken_as_resolved": "1.45 J/m²"}, "contact potential": {"bar": "missed, with an error in a change of 0.41 eV, against a bar of 0.30 and 0.82 for predicting no change", "least_change_taken_as_resolved": "0.45 eV"}}}, "warnings": ["r²SCAN often makes a magnetic metal's moments too large, as it may NiMnSb's.", "Nothing tests how far the two crystals would react in time, or whether this interface could be grown. Other faces, endings or oxygen contents can give very different values."], "caution": "Some of these results are doubtful; see the notes after them.", "substrate": {"formula": "ZrTe5", "space_group": "Cmcm", "lattice_lengths_A": [4.016, 14.85, 13.684], "face": "(010)", "cells_in_the_ending": 1, "outer_planes_before_relaxing": "Te₂, ZrTe at 1.6 Å, Te₂ at 2.1 Å", "on_the_relaxed_bare_face": "each element's outermost atom lies at a depth of 0.0 Å for Te and 1.7 Å for Zr", "bare_work_function_eV": 4.51}, "film": {"formula": "NiMnSb", "space_group": "F-43m", "lattice_lengths_A": [5.867, 5.867, 5.867], "face": "(111)", "cells_in_the_ending": 1, "outer_planes_before_relaxing": "Mn, Ni at 0.8 Å, Sb at 1.7 Å", "on_the_relaxed_bare_face": "each element's outermost atom lies at a depth of 0.0 Å for Mn, 0.9 Å for Ni and 1.8 Å for Sb", "note": "The lattice lengths are the unstrained crystal's, and the bare levels the strained film's.", "bare_work_function_eV": 4.11}, "fit": "4 cells of NiMnSb(111) on 1 of ZrTe₅(010), with [01-1] along [100], in 55.0 Å² and 72 atoms; the film is strained by −3.2% and −4.8% in the plane and +4.4% along its normal", "values": {"work_of_separation_J_per_m2": 1.5, "shortest_distance_across_A": 2.5, "contact_potential_eV": -0.4}, "standard_errors": {"contact_potential_eV": 0.12}, "definitions": {"work_of_separation_J_per_m2": "The energy to part the interface into two relaxed slabs, with the film still strained.", "shortest_distance_across_A": "The shortest distance between an atom of the substrate and one of the film.", "contact_potential_eV": "The film's work function less the substrate's, on the bare faces that join.", "standard_errors": "Rough allowances for tied endings, a field in a slab, charge in r²SCAN's bands or a semimetal's gap on the k-mesh. They aren't statistical, and leave out the method's own error."}, "search": ["the learned potential PET-MAD, with D3's dispersion, relaxed 32 placings, and has a work of separation of 2.29 J/m² for this one", "ZrTe₅ ends, before relaxing and in one cell of its face, in Te₂, ZrTe at 1.6 Å, Te₂ at 2.1 Å", "NiMnSb ends, before relaxing and in one cell of its face, in Mn, Ni at 0.8 Å, Sb at 1.7 Å", "the potential has no spin, and was given Ti in place of Mn", "in the search, magnetic NiMnSb kept its bulk's structure throughout"], "other_endings": [], "bonding": "shortest distance across 2.50 Å (Ni–Te, the film's atom first); contacts within 1.17 times their covalent radii and 0.7 Å of both atoms' shortest: Ni–Te 3.6 per nm² at 2.50–2.51 Å, Mn–Te 14.6 per nm² at 2.72–2.97 Å, Mn–Zr 1.8 per nm² at 3.30 Å", "magnetism": ["bulk NiMnSb is ferromagnetic, with 3.9 µB on Mn and 4.0 µB for each formula unit, which came lowest from 9 collinear starts in VASP's r²SCAN before it was relaxed, by 77 meV for each magnetic atom; longer and non-collinear orders weren't tried, and the real crystal's may differ", "in our DFT code's spheres, which differ from VASP's, its magnetic atoms nearest the interface have 3.8 to 4.0 µB on Mn, against 3.9 µB on Mn at the bare face; inside the slab they have 3.8 µB on Mn", "with spins started as in the bulk, the joined cell has 63.0 µB, and its parts 62.3"], "moments_of_the_structures_atoms_bohr_magnetons": [0.0, -0.0, 0.0, 0.0, 0.0, -0.0, -0.0, 0.0, -0.0, -0.0, 0.0, 0.0, 0.0, -0.0, 0.0, 0.02, -0.01, 0.01, -0.01, -0.01, -0.02, -0.02, -0.03, -0.0, -0.08, 0.15, 3.69, -0.05, 0.25, 3.77, -0.05, 0.23, 3.73, -0.05, 0.16, 3.84, -0.08, 0.16, 3.69, -0.05, 0.24, 3.77, -0.05, 0.23, 3.71, -0.06, 0.17, 3.95, -0.08, 0.16, 3.68, -0.05, 0.25, 3.76, -0.05, 0.23, 3.68, -0.06, 0.22, 3.84, -0.09, 0.15, 3.69, -0.05, 0.25, 3.75, -0.05, 0.2, 3.7, -0.06, 0.12, 3.81], "structure": {"cell_A": [[4.016, 0.0, 0.0], [0.0, 13.684, 0.0], [0.0, 0.0, 40.32]], "symbols": "Te Te Te Zr Te Te Te Te Zr Te Te Te Te Te Te Zr Te Te Te Te Zr Te Te Te Sb Ni Mn Sb Ni Mn Sb Ni Mn Sb Ni Mn Sb Ni Mn Sb Ni Mn Sb Ni Mn Sb Ni Mn Sb Ni Mn Sb Ni Mn Sb Ni Mn Sb Ni Mn Sb Ni Mn Sb Ni Mn Sb Ni Mn Sb Ni Mn", "substrate_atoms": 24, "positions_from_the_learned_potential_A": [[2.0, 2.04, 7.0], [2.0, 4.79, 6.99], [4.01, 10.27, 8.39], [4.01, 3.42, 8.69], [2.0, 7.71, 9.08], [2.0, 12.81, 9.08], [4.01, 5.96, 10.26], [4.01, 0.89, 10.26], [2.01, 10.26, 10.62], [2.0, 3.43, 10.91], [4.02, 11.64, 12.31], [4.02, 8.88, 12.31], [0.0, 2.04, 14.37], [0.0, 4.8, 14.37], [2.0, 9.8, 15.51], [2.01, 3.36, 16.06], [4.01, 7.42, 16.59], [3.99, 12.56, 15.88], [1.99, 5.7, 18.06], [2.0, 0.66, 17.21], [4.01, 10.16, 17.56], [4.01, 2.93, 18.27], [4.0, 12.41, 19.36], [2.0, 8.91, 19.32], [4.01, 7.77, 33.33], [2.0, 8.91, 32.45], [2.0, 6.63, 31.56], [2.0, 8.91, 29.8], [2.0, 6.63, 28.91], [4.01, 7.77, 28.03], [4.01, 10.05, 26.26], [4.01, 7.77, 25.38], [2.0, 8.91, 24.49], [4.01, 7.77, 22.73], [2.0, 8.91, 21.84], [4.01, 10.05, 20.96], [2.0, 4.35, 33.33], [4.01, 5.49, 32.45], [4.01, 3.2, 31.56], [4.01, 5.49, 29.8], [4.01, 3.2, 28.91], [2.0, 4.35, 28.03], [2.0, 6.63, 26.26], [2.0, 4.35, 25.38], [4.01, 5.49, 24.49], [2.0, 4.35, 22.73], [4.01, 5.49, 21.84], [2.0, 6.63, 20.96], [4.01, 0.92, 33.33], [2.0, 2.06, 32.45], [2.0, 13.47, 31.56], [2.0, 2.06, 29.8], [2.0, 13.47, 28.91], [4.01, 0.92, 28.03], [4.01, 3.2, 26.26], [4.01, 0.92, 25.38], [2.0, 2.06, 24.49], [4.01, 0.92, 22.73], [2.0, 2.06, 21.84], [4.01, 3.2, 20.96], [2.0, 11.19, 33.33], [4.01, 12.33, 32.45], [4.01, 10.05, 31.56], [4.01, 12.33, 29.8], [4.01, 10.05, 28.91], [2.0, 11.19, 28.03], [2.0, 13.47, 26.26], [2.0, 11.19, 25.38], [4.01, 12.33, 24.49], [2.0, 11.19, 22.73], [4.01, 12.33, 21.84], [2.0, 13.47, 20.96]], "relaxed_positions_A": [[2.0, 2.04, 7.0], [2.0, 4.79, 6.99], [4.01, 10.27, 8.39], [4.01, 3.42, 8.69], [2.0, 7.71, 9.08], [2.0, 12.81, 9.08], [4.01, 5.96, 10.26], [4.01, 0.89, 10.26], [2.01, 10.26, 10.62], [2.0, 3.43, 10.91], [4.02, 11.64, 12.31], [4.02, 8.88, 12.31], [0.0, 2.04, 14.37], [0.0, 4.8, 14.37], [2.0, 9.81, 15.6], [2.01, 3.35, 16.03], [4.0, 7.48, 16.59], [4.0, 12.56, 15.93], [2.0, 5.69, 17.89], [2.0, 0.66, 17.2], [4.0, 10.21, 17.71], [4.01, 2.91, 18.23], [4.01, 12.45, 19.55], [2.0, 8.94, 19.44], [4.01, 7.79, 33.41], [2.0, 8.93, 32.53], [2.0, 6.65, 31.64], [2.0, 8.93, 29.88], [2.0, 6.65, 28.99], [4.01, 7.79, 28.11], [4.01, 10.07, 26.34], [4.01, 7.77, 25.42], [2.0, 8.88, 24.5], [4.01, 7.74, 22.82], [2.0, 8.89, 21.95], [4.01, 10.09, 21.01], [2.0, 4.37, 33.41], [4.01, 5.51, 32.53], [4.01, 3.23, 31.64], [4.01, 5.51, 29.88], [4.01, 3.23, 28.99], [2.0, 4.37, 28.11], [2.0, 6.65, 26.34], [2.0, 4.37, 25.42], [4.01, 5.47, 24.5], [2.0, 4.38, 22.81], [4.01, 5.48, 21.88], [2.0, 6.44, 20.77], [4.01, 0.95, 33.41], [2.0, 2.09, 32.53], [2.0, 13.49, 31.64], [2.0, 2.09, 29.88], [2.0, 13.49, 28.99], [4.01, 0.95, 28.11], [4.01, 3.23, 26.34], [4.01, 0.95, 25.45], [2.0, 2.09, 24.54], [4.01, 0.99, 22.88], [2.0, 2.09, 21.96], [4.01, 3.18, 20.95], [2.0, 11.21, 33.41], [4.01, 12.35, 32.53], [4.01, 10.07, 31.64], [4.01, 12.35, 29.88], [4.01, 10.07, 28.99], [2.0, 11.21, 28.11], [2.0, 13.49, 26.34], [2.0, 11.19, 25.46], [4.01, 12.35, 24.55], [2.0, 11.19, 22.92], [4.01, 12.34, 22.05], [2.0, 13.57, 21.02]], "largest_force_eV_per_A": 0.057}, "notes_on_the_results": {"warnings": ["ZrTe₅ has few states at its Fermi level, which its faces, strain or doping can therefore move, and it's calculated without spin–orbit coupling. On this k-mesh its slab shows a gap of 0.24 eV, within which that level is unsure, and the standard errors allow half of it.", "The joined cell has rearranged, moving an atom of Te in ZrTe₅ by 2.2 Å, and another search could end elsewhere.", "The crystals have begun to react or mix, and the values include that. These atoms have lost at least half of their shortest bonds to their own crystal, and are bonded to the other: 1 Te of ZrTe₅ (from Zr to Ni)."]}, "run_times": ["structure search with the learned potential PET-MAD and D3 (72 atoms): 140 s on 16 vCPUs (Intel Xeon).", "r²SCAN+rVV10 relaxation of a slab in our DFT code, 3 runs (24 to 72 atoms): 38 to 856 s each on 16 vCPUs (Intel Xeon).", "r²SCAN+rVV10 single point of a slab in our DFT code (72 atoms): 587 s on 60 vCPUs (Intel Xeon).", "r²SCAN+rVV10 single point of a slab in our DFT code, 2 runs (24 to 48 atoms): 86 to 509 s each on 16 vCPUs (Intel Xeon)."]}